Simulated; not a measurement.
{"formula": "HfZn2Sn", "space_group": "P4/mmm", "property": "orbital make-up of the electronic states", "method": {"name": "r²SCAN, with Löwdin's projections of the states", "program": "our DFT code", "known_error": "In our tests on 61 crystals, our DFT code and VASP agreed within 0.05 eV on a centre and 1 point on a share nine times in ten, but another choice of orbitals often changes a share by 10 to 60% of itself, and typically moves a centre by 0.1 eV, or by 0.3 for an early metal's d and 0.7 for a metal's p."}, "notes": ["Our DFT code projects the states on free atoms' orbitals, made orthogonal by Löwdin's method, and our own script averages over energy, so counts and shares are approximate.", "A shell's centre is the mean energy of the middle 80% of its filled states, over all its element's atoms, and its marks are the means around their 10% and 90% points. Its count includes its share of the bonds, so a formally empty shell has one too.", "In our tests against measurement (in arXiv:1505.05245 and arXiv:2007.11150), r²SCAN put the d states of Zn and Cd 1.6 to 3.2 eV too high.", "Energies are from the Fermi level, and states are counted down to −17 eV. A shell may have gaps between its marks, so its centre is a mean and needn't be a level. Weight in a distant band can pull a mark far out, and the centre too.", "Densities of states are of both spins, and are converged to about 5%, except beside narrow peaks and in dips. Those at the Fermi level are averaged over about 0.1 eV, so beside a steep edge they take in its tail.", "The rest of the states lies in shells that aren't named, such as most elements' outer s, or in no orbital, as between the atoms. Most metals' empty p shells aren't projected on, so their neighbours' counts and shares take in part of that weight.", "These states are calculated without spin–orbit coupling, which would split Hf 5d and Sn 5p.", "The remaining notes are on the crystal's structure and ground state.", "r²SCAN puts grey tin, the reference for Sn, about 0.1 eV per atom too far below white tin, the metal (against the real difference in Mehl et al., arXiv:2010.07168). So a metal's formation energy can be about 0.1 eV too high for each Sn atom, as our fit to measured intermetallics also finds, with a wide scatter. That changes its energy above the hull only where elemental Sn is a competing phase."], "structure": {"cell": {"a": 4.155, "c": 4.122}, "sites": [["Hf", "1a", 0, 0, 0], ["Zn", "2e", 0, 0.5, 0.5], ["Sn", "1c", 0.5, 0.5, 0]], "relaxed_in": "r²SCAN", "starting_structure": "a calculated one from the Alexandria database"}, "values": {"filled_shells": {"Hf 5d": {"electrons_per_atom": 3.9, "centre_eV": -2.63, "lower_mark_eV": -6.9, "upper_mark_eV": -0.6}, "Zn 3d": {"electrons_per_atom": 9.9, "centre_eV": -7.89, "lower_mark_eV": -8.2, "upper_mark_eV": -7.5}, "Sn 5s": {"electrons_per_atom": 1.4, "centre_eV": -8.67, "lower_mark_eV": -10.7, "upper_mark_eV": -4.5}, "Sn 5p": {"electrons_per_atom": 3.3, "centre_eV": -4.14, "lower_mark_eV": -7.8, "upper_mark_eV": -1.6}}, "states_at_the_fermi_level_per_eV_per_atom": 0.3, "mean_states_per_eV_per_atom_in_ranges_from_the_fermi_level": {"−1.5 to 0 eV": 0.29, "−0.3 to 0 eV": 0.27, "0 to 0.3 eV": 0.29, "0 to 1.5 eV": 0.43}, "shares_at_the_fermi_level_percent": {"Hf 5d": 53, "Sn 5p": 18, "Sn 5s": 3, "Zn 3d": 2, "the rest": 24}, "states_at_the_fermi_level_per_eV_per_atom_of_its_element": {"Hf 5d": 0.65, "Zn 3d": 0.011, "Sn 5s": 0.034, "Sn 5p": 0.22}}, "ground_state": {"method": "r²SCAN", "program": "our DFT code", "energy_above_hull_meV_per_atom": 13, "magnetic_order": "none"}, "notes_on_the_results": {"notes": ["Within 1.5 eV of the Fermi level the density of states, per eV and atom and averaged over about 0.1 eV, is highest (0.58) at +1.10 eV. Within 1.5 eV of the Fermi level it is lowest (0.27) at −0.25 eV."]}, "run_times": {"this_property": ["Our DFT code, r²SCAN single point with density of states (4 atoms, 9×9×9 k-mesh, 16×16×16 k-mesh for the density of states): 29 s on 4 vCPUs (AMD EPYC)."]}}